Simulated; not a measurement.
{"formula": "Y2S3", "space_group": "Pnma", "property": "spin–orbit splittings at the band edges", "method": {"name": "r²SCAN with spin–orbit coupling", "program": "dft", "known_error": "In our tests on 11 semiconductors with no atom heavier than tellurium, r²SCAN's split-off energies were typically 5% under the measured ones (in Carrier and Wei, arXiv:cond-mat/0403409), while its gaps are usually too narrow, and its spin splittings have had only one test against measurement (Sakano et al., arXiv:1205.3005)."}, "notes": ["The bands, and so the gap, were made self-consistent with spin–orbit coupling, with no atom moved.", "The crystal has an inversion, which with time reversal keeps every level twofold, so no band's spins are split.", "The remaining notes are on the crystal's structure and ground state.", "A real form can lie above another if it is made at high pressure or temperature. DFT can also misrank two forms, as r²SCAN puts rutile above anatase, and hcp Co above bcc."], "caution": "The crystal's structure or ground state is in some doubt; see the notes after the results.", "structure": {"cell": {"a": 10.638, "b": 3.872, "c": 10.512}, "sites": [["Y", "4c", 0.0099, 0.25, 0.1869], ["Y", "4c", 0.1916, 0.25, 0.5046], ["S", "4c", 0.1188, 0.25, 0.9445], ["S", "4c", 0.273, 0.25, 0.1949], ["S", "4c", 0.4535, 0.25, 0.8729]], "relaxed_in": "r²SCAN", "starting_structure": "a calculated one from the Materials Project"}, "values": {"r²SCAN_gap_without_the_coupling_eV": 0.99, "r²SCAN_gap_with_the_coupling_eV": 0.98, "valence_top_at": "Γ", "conduction_bottom_at": "Γ", "valence_spin_splitting_meV": 0, "valence_spin_splitting_coefficient_α_eV_Å": 0, "conduction_spin_splitting_meV": 0, "conduction_spin_splitting_coefficient_α_eV_Å": 0}, "measured": ["Measured on Y2S3 (monoclinic, P21/m): band gap 2.58 eV."], "ground_state": {"method": "r²SCAN", "program": "dft", "energy_above_hull_meV_per_atom": 17, "magnetic_order": "none"}, "notes_on_the_results": {"notes": ["Without the coupling, neither edge is a threefold level that lies clear of the other bands, so no split-off energy is given.", "The remaining notes are on the crystal's structure and ground state.", "The crystal lies 17 meV per atom above another structure of this formula, one built by analogy with a form of Tm₂S₃, in space group Ia-3.", "At its size, the gap in r²SCAN is typically 20 to 40% too narrow, by our tests, and can be under half the real one."]}, "run_times": {"this_property": ["r²SCAN+SOC single point with band energies (20 atoms, 32 k-points, with a search for the band edges over many further k-points): 30 s on 16 vCPUs (AMD EPYC)."]}}